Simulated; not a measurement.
{"formula": "Sc3Ni2In4", "space_group": "P-6", "property": "Bader charges", "method": {"name": "r²SCAN, with Bader's analysis of the density", "program": "our DFT code", "known_error": "In our tests on over 100 crystals, our DFT code's and VASP's mean charges of an element differed by 0.01 e in the median, and by about 0.3 e at most, in perchlorates, where our DFT code's match a calculation with all the electrons."}, "notes": ["Sites are numbered by element in the order of the structure's list, and are given only where an element's atoms differ by 0.05 e or more.", "A Bader charge is not an oxidation state: in a salt it's usually smaller, and in an alloy it also counts how the atoms share the space.", "Our own script averages the atoms' charges, and gives any maximum of the density on a bond between two like atoms of a non-metal or metalloid to those atoms.", "Electrons between the atoms, as in an electride, count as an atom's unless the density has a maximum there."], "structure": {"cell": {"a": 7.549, "c": 3.499}, "sites": [["Sc", "3j", 0.0405, 0.4195, 0], ["Ni", "1a", 0, 0, 0], ["Ni", "1d", "1/3", "2/3", 0.5], ["In", "1f", "2/3", "1/3", 0.5], ["In", "3k", 0.0024, 0.7444, 0.5]], "relaxed_in": "r²SCAN", "starting_structure": "a calculated one, made by putting other elements into a structure from the Materials Project or the Crystallography Open Database and relaxing it with the learned potential PET-OMat"}, "values": {"mean_charges_e": {"Sc": 1.49, "Ni": -1.2, "In": -0.51}, "charges_of_unlike_sites_e": {"Ni1": -0.86, "Ni2": -1.54, "In1": -1.06, "In2": -0.33}, "mean_basin_volumes_Å3": {"Sc": 12.2, "Ni": 19.1, "In": 24.5}}, "ground_state": {"method": "r²SCAN", "program": "our DFT code", "energy_above_hull_meV_per_atom": 0, "magnetic_order": "none"}, "run_times": {"this_property": ["Our DFT code, r²SCAN single point with Bader charges (9 atoms, 686 k-points): 40 s on 4 vCPUs (AMD EPYC)."]}}